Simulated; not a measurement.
{"series": "Interstitial F in the middle of the oxide, for amorphous SiO₂ between electrodes, by the electrode", "what_changes": "the electrode", "about": "These values are gathered from the members' own records, and the series may have further members that aren't given here. A pair of members is compared in the methods that have both. The methods disagree on it if two put it in opposite orders, each by more than any stated margin, and it's otherwise too close to tell if one is within that margin. Signs are counted likewise. A percentage is null where the mean size is within the margin. Agreement between methods doesn't show that they're right.", "quantities": [{"quantity": "the formation energy at the electrode's Fermi level, with atoms from their elements, in eV", "methods_and_checks": ["Plane-wave PAW DFT, with waves that fade out about a cutoff of 510 eV and end at 561, a shifted 2×2×1 k-mesh and 0.2 eV of Gaussian smearing, extrapolated to none. The meta-GGA r²SCAN relaxed all the atoms, and so did the screened hybrid HSE06 for a defect that was put over 3.5 Å into the oxide. The other values, with the meta-GGA LAK's and the GGA PBEsol's, are single points on r²SCAN's structures. Each functional's last run had a search for lower electronic states, and a free spin unless a note says otherwise. A hybrid gives the oxide the widest gap of these, and is the least suited to the metal. Against 10 measured barriers for electrons, in stacks with stoichiometric interfaces, HSE06 was 1.34 eV off on average (42% of their size), mostly too low. That failed our check, as it did no better between like cases than predicting no change. Against 8 measured barriers for electrons, in stacks with oxidised interfaces, HSE06 was 0.80 eV off on average (25% of their size), mostly too low. That failed our check, as it did no better between like cases than predicting no change. A defect's shift of the barrier had the measured sign in 9 of 9 cases in HSE06, as a median over sites, though 7 of those medians were under 0.1 eV. No formation energy or size of a shift was checked. The members also differ in their sites' own bonding. Each stack has its own density, of 6 to 11 × 10¹³ defects per cm², and no energy is corrected to a lone defect."], "members": [{"member": "Mo(110) with 1.8 more O per nm², 5.7 Å from the electrode's outer plane at interface 1, in the amorphous SiO₂", "note": "In HSE06 and r²SCAN the bonding also changed over 5 Å from the defect (5 bonds), which is particular to this model, and the bands' shifts include that dipole. Atoms there moved by up to 1.7 Å, so in another cell the energy could differ by half an eV or more. ", "HSE06": -4.19, "LAK": -4.42, "r²SCAN": -4.29}, {"member": "Ru(0001) with 1.1 more O per nm², 8.2 Å from the electrode's outer plane at interface 1, in the amorphous SiO₂", "note": "Its charge state is −1 in HSE06. In r²SCAN O169 and O178 have moved in a chain, so in effect one O has left its site, 7.8 Å from the electrode's outer plane at interface 1, in the amorphous SiO₂, for a place 4.1 Å away and 5.8 Å from the electrode's outer plane at interface 1, in the amorphous SiO₂. So the values are of the defect together with that rearrangement. By a continuum model that is good to about a factor of two, with a charge of −1 its periodic copies raise the formation energy by roughly 0.4 eV, against a lone defect's between the same electrodes. With a free spin HSE06 makes a false magnet of this electrode (0.32 μB on its average atom), so its values here have no spin.", "HSE06": -2.35, "LAK": -3.1, "r²SCAN": -2.85}], "agreement": {"margin": 0.05, "all methods": {"on_each_member's_sign": {"agree": 2, "disagree": 0}, "on_each_pair's_order": {"agree": 1, "disagree": 0}}, "LAK against HSE06": {"on_each_member's_sign": {"agree": 2, "disagree": 0}, "on_each_pair's_order": {"agree": 1, "disagree": 0}, "mean_difference": -0.49, "mean_absolute_difference_as_percent_of_the_mean_size": 15.0, "mean_absolute_difference_in_changes_between_members_as_percent_of_their_mean_size": 28.3}, "r²SCAN against HSE06": {"on_each_member's_sign": {"agree": 2, "disagree": 0}, "on_each_pair's_order": {"agree": 1, "disagree": 0}, "mean_difference": -0.3, "mean_absolute_difference_as_percent_of_the_mean_size": 9.2, "mean_absolute_difference_in_changes_between_members_as_percent_of_their_mean_size": 21.7}}}]}